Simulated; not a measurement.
{"formula": "MgV2O6", "space_group": "C2/m", "property": "relaxed structure and ground state", "method": {"name": "PBE", "program": "dft", "in_general": "The crystal is relaxed with density functional theory in a plane-wave PAW code, using PBE, a GGA functional, with spin. DFT starts from a learned potential's guess (PET-MAD or PET-OMat) where that lies near the starting structure, and from the starting structure too where the guess goes far. A few collinear magnetic orders are tried wherever a moment survives, and the relaxation keeps the starting symmetry unless such an order lowers it. All this is at 0 K, for perfectly ordered crystals, without zero-point energy, spin–orbit coupling, a Hubbard U or long-range dispersion forces."}, "values": {"volume_Å3_per_atom": 13.75, "density_g_per_cm3": 2.98, "formation_energy_eV_per_atom": -2.464, "band_gap_eV": 2.47, "least_direct_gap_eV": 2.64, "magnetic_order": "none"}, "structure": {"cell": {"a": 10.122, "b": 3.474, "c": 7.085, "beta": 96.49}, "sites": [["Mg", "2a", 0, 0, 0], ["V", "4i", 0.264, 0, 0.6919], ["O", "4i", 0.1267, 0, 0.794], ["O", "4i", 0.215, 0, 0.396], ["O", "4i", 0.3939, 0, 0.8645]], "relaxed_in": "PBE", "starting_structure": "a measured one from the Crystallography Open Database", "before_relaxation": {"space_group": "C2/m", "cell": {"a": 9.279, "b": 3.502, "c": 6.731, "beta": 111.77}, "sites": [["Mg", "2a", 0, 0, 0], ["V", "4i", 0.1949, 0, 0.6564], ["O", "4i", 0.0393, 0, 0.7236], ["O", "4i", 0.307, 0, 0.4348], ["O", "4i", 0.3483, 0, 0.8867]]}}, "measured": ["The calculation began from the structure of COD 1522587 (Ng and Calvo, Canadian Journal of Chemistry 50, 3619, 1972)."], "notes_on_the_results": {"notes": ["Relaxed MgV₂O₆: space group C2/m, 9 atoms in the primitive cell, 13.75 Å³ per atom, 2.98 g/cm³", "Neighbours: Mg has 6 O (2 at 2.05 and 4 at 2.20 Å) [MgO₆ octahedron, angles 76 to 104°]. V has 5 O (4 at 1.64 to 1.87 and 1 at 2.10 Å) [distorted VO₅ square pyramid]. O1 has 1 V at 1.64 Å and 1 Mg at 2.05 Å. O2 has 3 V (2 at 1.87 and 1 at 2.10 Å, the nearest two 137° apart). O3 has 1 V at 1.69 Å and 2 Mg at 2.20 Å. The shortest V–V distance is 3.21 Å, Mg–Mg 3.47 Å and Mg–V 3.51 Å.", "DFT ends in this structure both from the starting structure and from a learned potential's guess.", "Formation energy: −2.464 eV per atom, from hcp Mg (space group P6_3/mmc), bcc V (space group Im-3m) and O₂ molecules.", "Magnetism: no moments survive from a start with parallel spins.", "Band gap (PBE): 2.47 eV, indirect, from the zone-boundary point k = (0, 0, 0.5) to the zone-boundary point k = (0.5, 0.5, 0). The least direct gap is 2.64 eV, at a point near k = (0.08, 0, −0.28). Here k is in the reciprocal axes of the conventional cell."]}, "run_times": {"this_calculation": ["PBE single point, 3 runs (9 atoms): from 4 s (80 k-points, spin-polarised) to 8 s (384 k-points) on 4 vCPUs (AMD EPYC), summing to 16 s.", "PBE relaxation, 3 runs (9 atoms): from 4 s (48 k-points, 2 steps) to 10 s (72 k-points, 13 steps) on 4 vCPUs (AMD EPYC), summing to 23 s.", "PBE single point with band energies, 3 runs (9 atoms, 80 k-points): from 4 s (bands at 49 k-points) to 7 s (bands at 144 k-points) on 4 vCPUs (AMD EPYC), summing to 17 s.", "Together these used 3.7 vCPU-minutes."]}}